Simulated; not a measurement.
{"formula": "RbLuMnS3", "space_group": "Cmcm", "property": "electric field gradients and quadrupole couplings", "method": {"name": "r²SCAN+rVV10", "program": "dft", "known_error": "In our tests on 74 crystals, none a known magnet or with a U, 83 quadrupole couplings lay typically 10% from the measured ones, but small ones can be far off, and in four salts with nearly degenerate d orbitals Fe's Mössbauer splittings were mostly 1.6 to 3 times too large."}, "notes": ["The gradients are for atoms at rest. Vzz is the tensor's principal value of largest size. A coupling is the size of eQVzz/h, for the isotope's tabulated quadrupole moment Q (Stone, IAEA, INDC(NDS)-0833, 2021). A site's number counts its element's sites in the structure's order.", "Spin–orbit coupling is left out, which can move the gradients at and beside Lu. In our tests it moved some heavy elements' by next to nothing, and Bi's in Bi₂Se₃ by over half.", "The gradients are those of the magnetic state, whose order, uneven filling of the orbitals or slight distortion can give a site a gradient or an asymmetry that the structure's symmetry forbids. Where it makes a site's atoms differ, the largest is given. An NQR line leaves out the hyperfine field of that order, which would split it.", "The remaining notes are on the crystal's structure and ground state.", "Without a U, the gap in r²SCAN+rVV10 of a compound with moments on an open d shell can be several times too narrow.", "r²SCAN+rVV10 can choose the wrong magnetic order, or give one to a crystal that really has none."], "structure": {"cell": {"a": 3.937, "b": 14.542, "c": 10.392}, "sites": [["Rb", "4c", 0, 0.2614, 0.25], ["Lu", "4a", 0, 0, 0], ["Mn", "4c", 0, 0.5409, 0.25], ["S", "4c", 0, 0.9462, 0.25], ["S", "8f", 0, 0.3796, 0.5545]], "relaxed_in": "r²SCAN+rVV10", "starting_structure": "a calculated one from the Open Quantum Materials Database"}, "values": {"sites": {"Rb": {"Vzz_1e21_V_per_m2": 2.88, "asymmetry": 0.17, "isotope": "87Rb", "quadrupole_coupling_size_MHz": 9.31, "highest_NQR_line_MHz": 4.68}, "Lu": {"Vzz_1e21_V_per_m2": 9.7, "asymmetry": 0.5, "isotope": "175Lu", "quadrupole_coupling_size_MHz": 818, "highest_NQR_line_MHz": 171}, "Mn": {"Vzz_1e21_V_per_m2": -3.88, "asymmetry": 0.19, "Vzz_axis": "along c", "isotope": "55Mn", "quadrupole_coupling_size_MHz": 31.0, "highest_NQR_line_MHz": 9.22}, "S1": {"Vzz_1e21_V_per_m2": 1.65, "asymmetry": 0.63, "isotope": "33S", "quadrupole_coupling_size_MHz": 2.77, "highest_NQR_line_MHz": 1.47}, "S2": {"Vzz_1e21_V_per_m2": 2.24, "asymmetry": 0.32, "isotope": "33S", "quadrupole_coupling_size_MHz": 3.77, "highest_NQR_line_MHz": 1.91}}}, "ground_state": {"method": "r²SCAN+rVV10", "program": "dft", "energy_above_hull_meV_per_atom": 4, "magnetic_order": "antiferromagnetic"}, "notes_on_the_results": {"notes": ["By Löwdin's projections, Mn's d orbitals hold 5.43 electrons, and dxy + dx²−y² − (dxz + dyz)/2 − dz² is −0.03, with z along the axis of Vzz. These counts move charge from anions to cations, so they compare only between sites with like neighbours, and to about 0.03 electron. A positive imbalance makes Vzz more positive, but uneven p orbitals, which aren't counted, often outweigh it."]}, "run_times": {"this_property": ["r²SCAN+rVV10 single point with electric field gradients (24 atoms, 72 k-points, spin-polarised): 86 s on 16 vCPUs (Intel Xeon).", "r²SCAN+rVV10 single point (24 atoms, 72 k-points, spin-polarised): 87 s on 16 vCPUs (Intel Xeon).", "Together these used 46 vCPU-minutes."]}}